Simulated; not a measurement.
{"formula": "FrSeF6", "space_group": "R-3m", "property": "electric field gradients and quadrupole couplings", "method": {"name": "r²SCAN", "program": "dft", "known_error": "In our tests on 74 crystals, none a known magnet or with a U, 83 quadrupole couplings lay typically 10% from the measured ones, but small ones can be far off, and in four salts with nearly degenerate d orbitals Fe's Mössbauer splittings were mostly 1.6 to 3 times too large."}, "notes": ["The gradients are for atoms at rest. Vzz is the tensor's principal value of largest size.", "We haven't compared a gradient at Fr with measurement, so the known error doesn't cover it.", "The gradients are those of the magnetic state, whose order, uneven filling of the orbitals or slight distortion can give a site a gradient or an asymmetry that the structure's symmetry forbids. Where it makes a site's atoms differ, the largest is given.", "The values leave out spin–orbit coupling.", "The remaining notes are on the crystal's structure and ground state.", "Nearly all the compounds of Fr from which the hull is built are copies of like elements' compounds, so a missing competing phase is likelier than usual.", "r²SCAN can choose the wrong magnetic order, or give one to a crystal that really has none."], "caution": "The crystal's structure or ground state is in some doubt; see the notes after the results.", "values": {"sites": {"Fr": {"Vzz_1e21_V_per_m2": 2.39, "asymmetry": 0.12}, "Se": {"Vzz_1e21_V_per_m2": -0.23, "asymmetry": 0.0}, "F": {"Vzz_1e21_V_per_m2": 20.5, "asymmetry": 0.05, "Vzz_axis": "towards a neighbouring Se"}}}, "structure": {"cell": {"a": 8.087, "c": 8.166}, "sites": [["Fr", "3a", 0, 0, 0], ["Se", "3b", 0, 0, 0.5], ["F", "18h", 0.106, 0.894, 0.6308]], "relaxed_in": "r²SCAN", "starting_structure": "a guess, made by putting other elements into another crystal's structure, with its cell estimated from like compounds, by learned potentials and a fit to DFT's volumes"}, "ground_state": {"method": "r²SCAN", "program": "dft", "energy_above_hull_meV_per_atom": 29, "magnetic_order": "antiferromagnetic", "kind_of_order_is_decided_in_this_method": false}, "notes_on_the_results": {"notes": ["Among the atoms of F, Vzz lies along 3 different directions.", "By Löwdin's projections, F's p orbital along the axis of Vzz holds 1.63 electrons, and the two across it 1.95 each on average. These counts move charge from anions to cations, so they compare only between sites with like neighbours, and to about 0.03 electron. In our tests such counts followed large changes of a gradient, but not always those of about 10%.", "The remaining notes are on the crystal's structure and ground state.", "The magnetic order is undecided, since the lowest states are too close to rank with confidence.", "The gap depends on the order: in r²SCAN and on the same k-points, another state, with a net moment of 1.0 μB per formula unit, has a gap that is 0.26 eV narrower.", "Where a spin is spread over several atoms, as here, the gap in r²SCAN was typically about half of HSE06's in our tests."]}, "run_times": {"this_property": ["r²SCAN single point with electric field gradients (16 atoms, 216 k-points, spin-polarised): 33 s on 16 vCPUs (Intel Xeon).", "r²SCAN single point (16 atoms, 216 k-points, spin-polarised): 45 s on 16 vCPUs (Intel Xeon).", "Together these used 21 vCPU-minutes."]}}